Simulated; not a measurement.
{"formula": "Sc2ZrGa", "space_group": "P4/mmm", "property": "orbital make-up of the electronic states", "method": {"name": "r²SCAN, with Löwdin's projections of the states", "program": "our DFT code", "known_error": "In our tests on 61 crystals, our DFT code and VASP agreed within 0.05 eV on a centre and 1 point on a share nine times in ten, but another choice of orbitals often changes a share by 10 to 60% of itself, and typically moves a centre by 0.1 eV, or by 0.3 for an early metal's d and 0.7 for a metal's p."}, "notes": ["Our DFT code projects the states on free atoms' orbitals, made orthogonal by Löwdin's method, and our own script averages over energy, so counts and shares are approximate.", "A shell's centre is the mean energy of the middle 80% of its filled states, over all its element's atoms, and its marks are the means around their 10% and 90% points. Its count includes its share of the bonds, so a formally empty shell has one too.", "Energies are from the Fermi level, and states are counted down to −17 eV. A shell may have gaps between its marks, so its centre is a mean and needn't be a level. Weight in a distant band can pull a mark far out, and the centre too.", "Densities of states are of both spins, and are converged to about 5%, except beside narrow peaks and in dips. Those at the Fermi level are averaged over about 0.1 eV, so beside a steep edge they take in its tail.", "The rest of the states lies in shells that aren't named, such as most elements' outer s, or in no orbital, as between the atoms. Most metals' empty p shells aren't projected on, so their neighbours' counts and shares take in part of that weight.", "The d shell of Sc is wide enough to take in part of the neighbours' states, so its weight in the filled states and at the Fermi level can be too high.", "The remaining notes are on the crystal's structure and ground state.", "r²SCAN can give a metal moments that are too large, or that the real one lacks, and can choose the wrong order."], "caution": "The crystal's structure or ground state is in some doubt; see the notes after the results.", "values": {"filled_shells": {"Sc 3d": {"electrons_per_atom": 1.8, "centre_eV": -1.35, "lower_mark_eV": -3.6, "upper_mark_eV": -0.2}, "Zr 4d": {"electrons_per_atom": 3.2, "centre_eV": -1.49, "lower_mark_eV": -3.6, "upper_mark_eV": -0.4}, "Ga 4s": {"electrons_per_atom": 1.2, "centre_eV": -6.62, "lower_mark_eV": -7.3, "upper_mark_eV": -4.8}, "Ga 4p": {"electrons_per_atom": 2.7, "centre_eV": -2.14, "lower_mark_eV": -3.7, "upper_mark_eV": -1.0}}, "states_at_the_fermi_level_per_eV_per_atom": 0.78, "mean_states_per_eV_per_atom_in_ranges_from_the_fermi_level": {"−1.5 to 0 eV": 0.87, "−0.3 to 0 eV": 0.76, "0 to 0.3 eV": 0.86, "0 to 1.5 eV": 1.04}, "shares_at_the_fermi_level_percent": {"Sc 3d": 54, "Zr 4d": 30, "Ga 4p": 6, "the rest": 9}, "states_at_the_fermi_level_per_eV_per_atom_of_its_element": {"Sc 3d": 0.84, "Zr 4d": 0.94, "Ga 4s": 0.011, "Ga 4p": 0.2}}, "structure": {"cell": {"a": 4.351, "c": 4.429}, "sites": [["Sc", "2e", 0, 0.5, 0.5], ["Zr", "1a", 0, 0, 0], ["Ga", "1c", 0.5, 0.5, 0]], "relaxed_in": "r²SCAN", "starting_structure": "a calculated one from the Alexandria database"}, "ground_state": {"method": "r²SCAN", "program": "our DFT code", "energy_above_hull_meV_per_atom": 89, "magnetic_order": "ferromagnetic", "kind_of_order_is_decided_in_this_method": false}, "notes_on_the_results": {"notes": ["Within 1.5 eV of the Fermi level the density of states, per eV and atom and averaged over about 0.1 eV, is highest (1.63) at +0.70 eV. It stays above half of that from +0.03 to +1.03 eV. Within 1.5 eV of the Fermi level it is lowest (0.53) at −0.70 eV.", "The remaining notes are on the crystal's structure and ground state.", "The magnetic order is undecided, since the lowest states are too close to rank with confidence."]}, "run_times": {"this_property": ["Our DFT code, r²SCAN single point with density of states (4 atoms, 8×8×8 k-mesh, 15×15×15 k-mesh for the density of states, spin-polarised): 72 s on 4 vCPUs (Intel Xeon)."]}}